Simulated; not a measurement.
{"formula": "BaTh(PO4)2", "space_group": "C2/c", "property": "infrared spectrum", "method": {"name": "r²SCAN, from the harmonic vibrations at Γ and the Born charges", "program": "dft", "known_error": "In our tests of r²SCAN on 200 measured infrared and Raman lines of 41 crystals, half of the frequencies were within 1.6% and nine in ten within 7%, soft ones worst, but no intensity was compared with a measurement."}, "notes": ["By symmetry, the optical modes are 16Ag + 17Bg, seen in Raman spectra alone; and 18Au + 18Bu, seen in infrared spectra alone.", "Only a few kinds of bond are examined in naming a mode's motion, so it may also stretch others.", "The lines are at their harmonic, transverse frequencies. Stability away from Γ wasn't calculated. Intensities are areas, averaged over directions and for a mole of the formula as it's written. A relative one has the largest as 100, and is null where symmetry forbids the line. Brackets give the direction of the field that is absorbed. Only the main shares of the kinetic energy are given.", "The values leave out spin–orbit coupling.", "The remaining notes are on the crystal's structure and ground state.", "The gap in r²SCAN is typically 20 to 30% too narrow, by our tests.", "With spin–orbit coupling a gap in r²SCAN is usually too narrow, so it needn't be nearer the real one than the gap without."], "caution": "Some of these results are doubtful; see the notes after them.", "structure": {"cell": {"a": 12.769, "b": 5.453, "c": 9.544, "beta": 101.76}, "sites": [["Ba", "4c", 0.25, 0.25, 0], ["Th", "4e", 0, 0.1774, 0.25], ["P", "8f", 0.0919, 0.2654, 0.6089], ["O", "8f", 0.0267, 0.1905, 0.9116], ["O", "8f", 0.1112, 0.4819, 0.1801], ["O", "8f", 0.1274, 0.2775, 0.4641], ["O", "8f", 0.1537, 0.0603, 0.7034]], "relaxed_in": "r²SCAN", "starting_structure": "a calculated one from the Materials Project"}, "values": {"infrared_active_lines": 36, "strongest_line_cm-1": 999, "its_intensity_km_per_mol": 1848, "total_intensity_km_per_mol": 8748, "highest_polar_longitudinal_frequency_cm-1": 1148, "lines": [{"frequency_cm-1": 50, "symmetry": "Bu (⊥ b)", "relative_intensity": 1, "raman_active": false, "kinetic_energy": "Ba 90%"}, {"frequency_cm-1": 59, "symmetry": "Au (∥ b)", "relative_intensity": 2, "raman_active": false, "kinetic_energy": "Ba 85%"}, {"frequency_cm-1": 68, "symmetry": "Bg", "relative_intensity": null, "raman_active": true, "kinetic_energy": "Th 61%, O 28%"}, {"frequency_cm-1": 72, "symmetry": "Bu (⊥ b)", "relative_intensity": 1, "raman_active": false, "kinetic_energy": "Ba 82%"}, {"frequency_cm-1": 79, "symmetry": "Au (∥ b)", "relative_intensity": 2, "raman_active": false, "kinetic_energy": "Ba 84%"}, {"frequency_cm-1": 81, "symmetry": "Ag", "relative_intensity": null, "raman_active": true, "kinetic_energy": "Th 74%, O 19%"}, {"frequency_cm-1": 87, "symmetry": "Au (∥ b)", "relative_intensity": 0, "raman_active": false, "kinetic_energy": "Ba 94%"}, {"frequency_cm-1": 94, "symmetry": "Bg", "relative_intensity": null, "raman_active": true, "kinetic_energy": "Th 87%"}, {"frequency_cm-1": 100, "symmetry": "Bu (⊥ b)", "relative_intensity": 11, "raman_active": false, "kinetic_energy": "O 68%, Th 19%"}, {"frequency_cm-1": 109, "symmetry": "Bu (⊥ b)", "relative_intensity": 9, "raman_active": false, "kinetic_energy": "Ba 71%, O 16%"}, {"frequency_cm-1": 129, "symmetry": "Au (∥ b)", "relative_intensity": 1, "raman_active": false, "kinetic_energy": "O 78%", "motion": "turns PO₄ groups"}, {"frequency_cm-1": 149, "symmetry": "Bg", "relative_intensity": null, "raman_active": true, "kinetic_energy": "O 89%", "motion": "turns PO₄ groups"}, {"frequency_cm-1": 159, "symmetry": "Bu (⊥ b)", "relative_intensity": 8, "raman_active": false, "kinetic_energy": "O 59%, P 22%, Th 17%", "motion": "shifts PO₄ groups"}, {"frequency_cm-1": 179, "symmetry": "Ag", "relative_intensity": null, "raman_active": true, "kinetic_energy": "O 83%", "motion": "turns PO₄ groups"}, {"frequency_cm-1": 181, "symmetry": "Bg", "relative_intensity": null, "raman_active": true, "kinetic_energy": "O 71%, P 20%"}, {"frequency_cm-1": 184, "symmetry": "Bu (⊥ b)", "relative_intensity": 4, "raman_active": false, "kinetic_energy": "O 75%", "motion": "turns PO₄ groups"}, {"frequency_cm-1": 184, "symmetry": "Au (∥ b)", "relative_intensity": 19, "raman_active": false, "kinetic_energy": "O 68%, Th 25%"}, {"frequency_cm-1": 189, "symmetry": "Au (∥ b)", "relative_intensity": 0, "raman_active": false, "kinetic_energy": "O 63%, P 34%", "motion": "shifts PO₄ groups"}, {"frequency_cm-1": 195, "symmetry": "Ag", "relative_intensity": null, "raman_active": true, "kinetic_energy": "O 65%, P 32%", "motion": "shifts PO₄ groups"}, {"frequency_cm-1": 197, "symmetry": "Bu (⊥ b)", "relative_intensity": 10, "raman_active": false, "kinetic_energy": "O 56%, Th 29%"}, {"frequency_cm-1": 203, "symmetry": "Bg", "relative_intensity": null, "raman_active": true, "kinetic_energy": "O 65%, P 28%", "motion": "shifts PO₄ groups"}, {"frequency_cm-1": 211, "symmetry": "Ag", "relative_intensity": null, "raman_active": true, "kinetic_energy": "O 66%, P 22%", "motion": "shifts PO₄ groups"}, {"frequency_cm-1": 211, "symmetry": "Au (∥ b)", "relative_intensity": 8, "raman_active": false, "kinetic_energy": "O 74%, P 17%"}, {"frequency_cm-1": 218, "symmetry": "Ag", "relative_intensity": null, "raman_active": true, "kinetic_energy": "O 97%", "motion": "turns PO₄ groups"}, {"frequency_cm-1": 229, "symmetry": "Au (∥ b)", "relative_intensity": 11, "raman_active": false, "kinetic_energy": "O 93%", "motion": "turns PO₄ groups"}, {"frequency_cm-1": 229, "symmetry": "Ag", "relative_intensity": null, "raman_active": true, "kinetic_energy": "O 90%", "motion": "turns PO₄ groups"}, {"frequency_cm-1": 230, "symmetry": "Bg", "relative_intensity": null, "raman_active": true, "kinetic_energy": "O 71%, P 17%", "motion": "shifts PO₄ groups"}, {"frequency_cm-1": 238, "symmetry": "Bu (⊥ b)", "relative_intensity": 15, "raman_active": false, "kinetic_energy": "O 85%", "motion": "turns PO₄ groups"}, {"frequency_cm-1": 251, "symmetry": "Bg", "relative_intensity": null, "raman_active": true, "kinetic_energy": "O 84%", "motion": "turns PO₄ groups"}, {"frequency_cm-1": 259, "symmetry": "Bg", "relative_intensity": null, "raman_active": true, "kinetic_energy": "O 80%", "motion": "turns PO₄ groups"}, {"frequency_cm-1": 261, "symmetry": "Ag", "relative_intensity": null, "raman_active": true, "kinetic_energy": "O 75%, P 24%", "motion": "shifts PO₄ groups"}, {"frequency_cm-1": 265, "symmetry": "Bu (⊥ b)", "relative_intensity": 0, "raman_active": false, "kinetic_energy": "O 99%", "motion": "turns PO₄ groups"}, {"frequency_cm-1": 272, "symmetry": "Au (∥ b)", "relative_intensity": 1, "raman_active": false, "kinetic_energy": "O 85%"}, {"frequency_cm-1": 400, "symmetry": "Bu (⊥ b)", "relative_intensity": 5, "raman_active": false, "kinetic_energy": "O 99%", "motion": "bends PO₄ groups"}, {"frequency_cm-1": 411, "symmetry": "Bg", "relative_intensity": null, "raman_active": true, "kinetic_energy": "O 98%", "motion": "bends PO₄ groups"}, {"frequency_cm-1": 415, "symmetry": "Ag", "relative_intensity": null, "raman_active": true, "kinetic_energy": "O 99%", "motion": "bends PO₄ groups"}, {"frequency_cm-1": 417, "symmetry": "Au (∥ b)", "relative_intensity": 6, "raman_active": false, "kinetic_energy": "O 99%", "motion": "bends PO₄ groups"}, {"frequency_cm-1": 442, "symmetry": "Ag", "relative_intensity": null, "raman_active": true, "kinetic_energy": "O 99%", "motion": "bends PO₄ groups"}, {"frequency_cm-1": 443, "symmetry": "Bg", "relative_intensity": null, "raman_active": true, "kinetic_energy": "O 100%", "motion": "bends PO₄ groups"}, {"frequency_cm-1": 458, "symmetry": "Bu (⊥ b)", "relative_intensity": 1, "raman_active": false, "kinetic_energy": "O 99%", "motion": "bends PO₄ groups"}, {"frequency_cm-1": 488, "symmetry": "Au (∥ b)", "relative_intensity": 0, "raman_active": false, "kinetic_energy": "O 92%", "motion": "bends PO₄ groups"}, {"frequency_cm-1": 531, "symmetry": "Bu (⊥ b)", "relative_intensity": 11, "raman_active": false, "kinetic_energy": "O 71%, P 29%", "motion": "bends PO₄ groups"}, {"frequency_cm-1": 535, "symmetry": "Bu (⊥ b)", "relative_intensity": 8, "raman_active": false, "kinetic_energy": "O 75%, P 25%", "motion": "bends PO₄ groups"}, {"frequency_cm-1": 544, "symmetry": "Au (∥ b)", "relative_intensity": 10, "raman_active": false, "kinetic_energy": "O 74%, P 26%", "motion": "bends PO₄ groups"}, {"frequency_cm-1": 555, "symmetry": "Bg", "relative_intensity": null, "raman_active": true, "kinetic_energy": "O 76%, P 24%", "motion": "bends PO₄ groups"}, {"frequency_cm-1": 559, "symmetry": "Au (∥ b)", "relative_intensity": 1, "raman_active": false, "kinetic_energy": "O 84%, P 15%", "motion": "bends PO₄ groups"}, {"frequency_cm-1": 559, "symmetry": "Ag", "relative_intensity": null, "raman_active": true, "kinetic_energy": "O 78%, P 22%", "motion": "bends PO₄ groups"}, {"frequency_cm-1": 566, "symmetry": "Ag", "relative_intensity": null, "raman_active": true, "kinetic_energy": "O 80%, P 20%", "motion": "bends PO₄ groups"}, {"frequency_cm-1": 569, "symmetry": "Bg", "relative_intensity": null, "raman_active": true, "kinetic_energy": "O 81%, P 19%", "motion": "bends PO₄ groups"}, {"frequency_cm-1": 597, "symmetry": "Bu (⊥ b)", "relative_intensity": 20, "raman_active": false, "kinetic_energy": "O 74%, P 25%", "motion": "bends PO₄ groups"}, {"frequency_cm-1": 608, "symmetry": "Bg", "relative_intensity": null, "raman_active": true, "kinetic_energy": "O 77%, P 22%", "motion": "bends PO₄ groups"}, {"frequency_cm-1": 613, "symmetry": "Au (∥ b)", "relative_intensity": 8, "raman_active": false, "kinetic_energy": "O 78%, P 21%", "motion": "bends PO₄ groups"}, {"frequency_cm-1": 640, "symmetry": "Ag", "relative_intensity": null, "raman_active": true, "kinetic_energy": "O 81%, P 18%", "motion": "bends PO₄ groups"}, {"frequency_cm-1": 943, "symmetry": "Au (∥ b)", "relative_intensity": 1, "raman_active": false, "kinetic_energy": "O 98%", "motion": "stretches P–O symmetrically"}, {"frequency_cm-1": 944, "symmetry": "Bu (⊥ b)", "relative_intensity": 0, "raman_active": false, "kinetic_energy": "O 97%", "motion": "stretches P–O symmetrically"}, {"frequency_cm-1": 945, "symmetry": "Bg", "relative_intensity": null, "raman_active": true, "kinetic_energy": "O 99%", "motion": "stretches P–O symmetrically"}, {"frequency_cm-1": 951, "symmetry": "Ag", "relative_intensity": null, "raman_active": true, "kinetic_energy": "O 98%", "motion": "stretches P–O symmetrically"}, {"frequency_cm-1": 999, "symmetry": "Bu (⊥ b)", "relative_intensity": 100, "raman_active": false, "kinetic_energy": "O 56%, P 43%", "motion": "stretches P–O antisymmetrically"}, {"frequency_cm-1": 1003, "symmetry": "Au (∥ b)", "relative_intensity": 35, "raman_active": false, "kinetic_energy": "O 59%, P 41%", "motion": "stretches P–O antisymmetrically"}, {"frequency_cm-1": 1004, "symmetry": "Ag", "relative_intensity": null, "raman_active": true, "kinetic_energy": "O 57%, P 43%", "motion": "stretches P–O antisymmetrically"}, {"frequency_cm-1": 1011, "symmetry": "Bg", "relative_intensity": null, "raman_active": true, "kinetic_energy": "O 59%, P 41%", "motion": "stretches P–O antisymmetrically"}, {"frequency_cm-1": 1013, "symmetry": "Ag", "relative_intensity": null, "raman_active": true, "kinetic_energy": "O 56%, P 44%", "motion": "stretches P–O antisymmetrically"}, {"frequency_cm-1": 1014, "symmetry": "Bu (⊥ b)", "relative_intensity": 47, "raman_active": false, "kinetic_energy": "O 60%, P 40%", "motion": "stretches P–O antisymmetrically"}, {"frequency_cm-1": 1030, "symmetry": "Bg", "relative_intensity": null, "raman_active": true, "kinetic_energy": "O 55%, P 45%", "motion": "stretches P–O antisymmetrically"}, {"frequency_cm-1": 1037, "symmetry": "Au (∥ b)", "relative_intensity": 88, "raman_active": false, "kinetic_energy": "O 57%, P 43%", "motion": "stretches P–O antisymmetrically"}, {"frequency_cm-1": 1043, "symmetry": "Bu (⊥ b)", "relative_intensity": 23, "raman_active": false, "kinetic_energy": "O 57%, P 43%", "motion": "stretches P–O antisymmetrically"}, {"frequency_cm-1": 1045, "symmetry": "Bg", "relative_intensity": null, "raman_active": true, "kinetic_energy": "O 57%, P 43%", "motion": "stretches P–O antisymmetrically"}, {"frequency_cm-1": 1045, "symmetry": "Ag", "relative_intensity": null, "raman_active": true, "kinetic_energy": "O 56%, P 44%", "motion": "stretches P–O antisymmetrically"}, {"frequency_cm-1": 1105, "symmetry": "Au (∥ b)", "relative_intensity": 4, "raman_active": false, "kinetic_energy": "O 57%, P 42%", "motion": "stretches P–O antisymmetrically"}]}, "ground_state": {"method": "r²SCAN", "program": "dft", "energy_above_hull_meV_per_atom": 0, "magnetic_order": "none"}, "notes_on_the_results": {"notes": ["The second strongest line, at 1037 cm⁻¹, is 88% as strong as the strongest, so a small error could make them change places.", "The Born charges, as means over directions and each element's atoms, are 2.85 for Ba, 5.30 for Th, 3.45 for P and −1.88 for O. A line's dipole needn't follow from the mean Born charges, since their principal values run from 2.51 to 4.07 for P and from −3.39 to −1.15 for O."]}, "run_times": {"this_property": ["r²SCAN DFPT Γ-point phonons, permittivity and Born charges with their ground state (24 atoms, 30 k-points, further k-points of its own for the field's response): 44 s on 16 vCPUs (AMD EPYC)."]}}